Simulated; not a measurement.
{"formula": "CsRbZnI4", "space_group": "P2_1/m", "property": "relaxed structure and formation energy", "method": {"name": "r²SCAN+rVV10", "program": "our DFT code"}, "notes": ["The values with spin–orbit coupling rest on a further run, with no atom moved. All the others leave it out. In our tests on six compounds, our DFT code and VASP differed by 0.01 eV per atom on average in the coupling's effect on the formation energy.", "The hull is built from a list of measured and predicted phases of these elements, in the same method. Most of those were relaxed by a learned potential and then loosely by DFT, which in a few left the potential's cell as it was.", "A label such as I1 counts that element's sites, in the structure's order.", "The formation energy is relative to bcc Cs, bcc Rb, hcp Zn and solid I₂.", "Our list of phases has no other structure of this formula, so none was compared.", "The gap of a halide in r²SCAN+rVV10 is typically 25 to 35% too narrow, by our tests.", "With spin–orbit coupling a gap in r²SCAN+rVV10 is usually too narrow, so it needn't be nearer the real one than the gap without."], "structure": {"cell": {"a": 7.397, "b": 8.115, "c": 10.851, "beta": 111.23}, "sites": [["Cs", "2e", 0.1855, 0.25, 0.407], ["Rb", "2e", 0.3068, 0.25, 0.9656], ["Zn", "2e", 0.677, 0.25, 0.7834], ["I", "2e", 0.8611, 0.25, 0.0413], ["I", "2e", 0.9048, 0.25, 0.6497], ["I", "4f", 0.4549, 0.5092, 0.7246]], "relaxed_in": "r²SCAN+rVV10", "before_relaxation": {"source": "a calculated one from the Alexandria database", "space_group": "P2_1/m", "cell": {"a": 8.152, "b": 8.305, "c": 10.739, "beta": 108.93}, "sites": [["Cs", "2e", 0.2147, 0.25, 0.4223], ["Rb", "2e", 0.2802, 0.25, 0.9528], ["Zn", "2e", 0.7025, 0.25, 0.7979], ["I", "2e", 0.8778, 0.25, 0.0518], ["I", "2e", 0.9014, 0.25, 0.6457], ["I", "4f", 0.4913, 0.5018, 0.7416]]}}, "values": {"formation_energy_eV_per_atom": -1.335, "energy_above_hull_meV_per_atom": 0, "cohesive_energy_eV_per_atom": 2.64, "band_gap_eV": 3.64, "gap_is_direct": true, "least_direct_gap_eV": 3.64, "density_g_per_cm3": 4.33, "volume_Å3_per_atom": 43.37, "magnetic_order": "none", "formation_energy_with_spin_orbit_eV_per_atom": -1.321, "band_gap_with_spin_orbit_eV": 3.42, "least_direct_gap_with_spin_orbit_eV": 3.42, "dimensions_of_bonding": 3, "is_polar": false, "nearest_neighbours_Å": {"Zn–I": 2.59, "Rb–I": 3.63, "Cs–I": 3.82}, "neighbours": {"Cs": "8 I at 3.82 to 4.12 Å [2 more I at 4.84 Å]", "Rb": "9 I at 3.63 to 4.24 Å and 1 Zn at 3.91 Å", "Zn": "4 I (1 at 2.59, 2 at 2.60 and 1 at 2.63 Å) [ZnI₄ tetrahedron, angles 107 to 114°]", "I1": "1 Zn at 2.63 Å, 4 Rb (1 at 3.68, 1 at 3.88 and 2 at 4.24 Å) and 1 Cs at 3.82 Å", "I2": "1 Zn at 2.59 Å, 1 Rb at 3.63 Å and 3 Cs (1 at 3.90 and 2 at 4.12 Å)", "I3": "1 Zn at 2.60 Å, 2 Rb at 3.73 and 3.81 Å and 2 Cs at 3.91 and 3.96 Å"}, "lowest_mixture_of_other_formulas": [{"formula": "Cs2ZnI4", "space_group": "P2_1/m", "share_of_atoms": 0.5, "formation_energy_eV_per_atom": -1.361, "structure_is_by_analogy": true}, {"formula": "Rb2ZnI4", "space_group": "P2_1/m", "share_of_atoms": 0.5, "formation_energy_eV_per_atom": -1.3, "structure_is_from": "the Materials Project"}], "energy_above_that_mixture_meV_per_atom": -4}, "notes_on_the_results": {"notes": ["DFT reaches this structure both by itself and after a learned potential has taken the relaxation's first steps. No distortion of lower symmetry was looked for, except any that an order of spins or orbitals brings, so the crystal may be unstable against one.", "No moments survive from a start with parallel spins.", "The band gap is direct, at Γ."], "on_the_method": {"known_error": "On compounds with a large volume per atom in our tests, it missed measured formation enthalpies by 0.06 eV per atom and volumes by 1.7% on average. Its competing phases and elements may have used any of our builds. Put on one zero, their energies agreed within 0.13 meV per atom in nine of ten, but about one magnetic run in fifty ended in another state."}}, "run_times": {"relaxation_and_ground_state": ["The learned potential PET-MAD, first guess at the structure, which DFT may not use (14 atoms): 13 s on 4 vCPUs (AMD EPYC).", "Our DFT code, r²SCAN+rVV10 single point, 2 runs (14 atoms, spin-polarised): 11 s (20 k-points) and 17 s (18 k-points) on 16 vCPUs (Intel Xeon).", "Our DFT code, r²SCAN+rVV10 single point (14 atoms, 12 k-points): 12 s on 4 vCPUs (Intel Xeon).", "Our DFT code, r²SCAN+rVV10 relaxation, 4 runs (14 atoms): from 11 s (12 k-points, 6 steps) to 18 s (72 k-points, 2 steps) on 16 vCPUs (Intel Xeon), summing to 56 s.", "Our DFT code, r²SCAN+rVV10 single point with band energies (14 atoms, 3×3×3 k-mesh, bands at 68 k-points): 32 s on 16 vCPUs (Intel Xeon).", "Our DFT code, r²SCAN+rVV10 single point with band energies (14 atoms, 3×3×3 k-mesh, bands at 5 k-points): 24 s on 4 vCPUs (Intel Xeon).", "Our DFT code, r²SCAN+rVV10+SOC single point with band energies, 2 runs (14 atoms, 12 k-points): 30 s (bands at 13 k-points) and 40 s (with a search for the band edges over many further k-points) on 16 vCPUs (Intel Xeon).", "Together these used 53 vCPU-minutes."]}}